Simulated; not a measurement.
{"formula": "Rb3Cu2CoF9", "space_group": "Cm", "property": "refractive index and optical absorption", "method": {"name": "r²SCAN+U by independent particles, moved to HSE06's gap, without excitons, local fields, phonons or spin–orbit coupling", "program": "dft", "known_error": "We have no test on magnets, and in our tests on 54 other crystals with direct gaps over 1.2 eV, it missed the refractive index measured below the gap by 3% on average."}, "notes": ["The onsets share the error of HSE06's gap. In our tests on 44 magnetic insulators of 3d metals, HSE06 missed the measured gap, mostly an edge of absorption, by 0.7 eV on average, and was usually too wide.", "Coordinates of k are in the reciprocal axes of the conventional cell.", "The remaining notes are on the crystal's structure and ground state.", "r²SCAN+U can choose the wrong magnetic order, or give one to a crystal that really has none.", "With a U, an order of the d orbitals can distort a crystal far more than it really does."], "caution": "Some of these results are doubtful; see the notes after them.", "values": {"refractive_index_at_long_wavelengths": 1.62, "electronic_permittivity": 2.61, "refractive_index_at_589_nm": 1.66, "refractive_index_at_589_nm_by_polarisation": {"at 20° from c": 1.65, "along b": 1.66, "at 19° from a": 1.66}, "birefringence_at_long_wavelengths": 0.005, "birefringence_at_589_nm": 0.01, "abbe_number": 17, "onset_of_direct_absorption_at_1_per_μm_eV": 3.67, "onset_above_band_gap_eV": 0.64, "onset_of_direct_absorption_at_10_per_μm_eV": 3.7, "direct_absorption_at_589_nm_per_μm": 0, "efficiency_of_an_ideal_solar_cell_0.5_μm_thick_by_direct_absorption_percent": 0.5}, "structure": {"cell": {"a": 10.147, "b": 5.774, "c": 7.141, "beta": 91.18}, "sites": [["Rb", "2a", 0, 0, 0], ["Rb", "2a", 0.3277, 0, 0.6676], ["Rb", "2a", 0.6584, 0, 0.3312], ["Cu", "2a", 0.3289, 0, 0.1678], ["Cu", "2a", 0.6668, 0, 0.8305], ["Co", "2a", 0.9914, 0, 0.501], ["F", "2a", 0.1475, 0, 0.3372], ["F", "2a", 0.5202, 0, 0.9858], ["F", "2a", 0.8194, 0, 0.6726], ["F", "4b", 0.0741, 0.2473, 0.6648], ["F", "4b", 0.2572, 0.2383, 0.0044], ["F", "4b", 0.4048, 0.2416, 0.3305]], "relaxed_in": "r²SCAN+U (U = 2.3 eV on Co)", "starting_structure": "a calculated one from the Alexandria database"}, "ground_state": {"method": "r²SCAN+U", "program": "dft", "energy_above_hull_meV_per_atom": 18, "magnetic_order": "ferrimagnetic"}, "notes_on_the_results": {"notes": ["Every transition is moved up by 2.96 eV, which makes the least direct gap 3.67 eV, as in HSE06. The band gap in HSE06 is 3.03 eV, and without a phonon or the flip of a spin nothing is absorbed between the two.", "The transition across r²SCAN+U's least direct gap, at a point near k = (0, 0.51, 0), is weak: its Kane energy 2|p|²/m is 0.10 eV, as a mean over polarisations. No transition at that point up to 3.0 eV higher has a mean Kane energy of 1 eV. But absorption is strong just above that gap, so the transition across the least direct gap doesn't describe the edge.", "The polarisations' onsets lie close together: their spread, from where one reaches 1 per μm to where all do, is 0.06 eV.", "Up to 11 eV, the mean ε₂, smoothed by 0.1 eV, has peaks of 3.0 at 4.4 eV, 0.98 at 5.7 eV, 0.86 at 8.5 eV and 0.74 at 9.2 eV.", "Sunlight (AM1.5G) offers 1.7 mA/cm² above the band gap of 3.03 eV, of which a film 500 nm thick on a mirror, with no reflection at its front, absorbs 0.2 by direct transitions. With only the radiative loss of a perfect absorber with that gap, a film's efficiency would be 0.5%. That is as uncertain as the absorption near the edge.", "The shift exceeds the gap that it corrects, so the strength of the absorption near the edge is uncertain. Where that absorption is strong, the index is uncertain too, even at long wavelengths. In a magnet one shift for all transitions is crude, and those within an ion's own shell, which colour many such crystals, are missing.", "The remaining notes are on the crystal's structure and ground state.", "The crystal's relaxation began in space group P-3m1 with 15 atoms in the primitive cell, and didn't keep that symmetry.", "The crystal has moments on Cu, which has no U, and in our tests on such compounds the gap in r²SCAN+U was typically a third of HSE06's."]}, "run_times": {"this_property": ["HSE06 single point with band energies (15 atoms, 36 k-points, bands at 6 k-points, spin-polarised): 77 s on 16 vCPUs (Intel Xeon).", "r²SCAN+U single point with independent-particle optics (15 atoms, 240 k-points, 120-point k-mesh for the optics, 124 bands, k·p interpolation between the k-points, spin-polarised): 2.6 min on 16 vCPUs (Intel Xeon).", "r²SCAN+U single point with independent-particle optics (15 atoms, 240 k-points, 1 k-point for the optics, 25 empty bands, spin-polarised): 64 s on 16 vCPUs (AMD EPYC).", "Together these used 79 vCPU-minutes."]}}